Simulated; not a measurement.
{"formula": "Li2Ta4O11", "space_group": "R-3c", "property": "surface energy and band edges", "of": {"face": "(1 0 -1 4)", "termination": "O (out of TaO2), with Li at 0.26 Å, TaO (out of TaO2) at 1.30 Å and O at 1.87 Å beneath it as cut"}, "method": {"name": "r²SCAN on a slab, with HSE06 for the band edges that are marked so", "program": "dft", "known_error": "In our tests on ten faces, ionisation energies were on average 0.4 eV off in HSE06 and 0.8 in r²SCAN, and up to 1.1 and 1.7 too low (MgO), and seven faces' affinities 0.3 and 0.4 eV off on average, and up to 0.9 and 1.2; the surface energy is untested."}, "notes": ["The band edges are the crystal's own, and leave out the face's states in the gap.", "The cut isn't flat, but goes round some atoms.", "The cut breaks 13.6 Ta–O (1.99 to 2.47 Å) and 4.5 Li–O (2.16 Å) bonds per nm², for the two new faces together.", "The slab is bare and stoichiometric. A learned potential (PET-OMat) chose its cut and starting positions, from which r²SCAN relaxed it, with its middle held. A reconstruction may have been missed.", "The remaining notes are on the crystal's structure and ground state.", "In a wide-gap oxide of Ti, V, Nb, Ta, Mo or W, the gap in r²SCAN is typically 0 to 15% below the measured edge of absorption, by our tests.", "With spin–orbit coupling a gap in r²SCAN is usually too narrow, so it needn't be nearer the real one than the gap without."], "caution": "Some of these results are doubtful; see the notes after them.", "values": {"surface_energy_J_per_m2": 1.09, "ionisation_energy_eV": 6.26, "electron_affinity_eV": 2.29, "ionisation_energy_hse06_eV": 7.07, "electron_affinity_hse06_eV": 2.05, "gap_at_face_eV": 3.63, "filled_surface_states_above_valence_top_eV": 0.34, "tensile_surface_stress_averaged_over_directions_N_per_m": 0.0, "outer_atoms_move_out_from_slab_middle_A": {"O": 0.37}}, "structure": {"cell": {"a": 6.219, "c": 36.579}, "sites": [["Li", "12c", 0, 0, 0.1476], ["Ta", "6b", 0, 0, 0], ["Ta", "18e", 0.3586, 0, 0.25], ["O", "12c", 0, 0, 0.0933], ["O", "18e", 0.756, 0, 0.25], ["O", "36f", 0.0575, 0.2872, 0.531]], "relaxed_in": "r²SCAN", "starting_structure": "a calculated one from the Materials Project", "slab": {"atoms": 170, "thickness_A": 23.2, "surface_cell": {"a": 6.22, "b": 14.15, "gamma": 90.0}}}, "ground_state": {"method": "r²SCAN", "program": "dft", "energy_above_hull_meV_per_atom": 31, "magnetic_order": "none"}, "notes_on_the_results": {"notes": ["Relaxing moves Li atoms by up to 1.8 Å, so the values are of a face that has rearranged, and may no longer end as it was cut.", "The values leave out spin–orbit coupling, which takes the crystal's gap from 3.97 to 3.85 eV, and can move both band edges."]}, "run_times": {"this_property": ["The learned potential PET-OMat, first guess at the structure, which DFT may not use (34 atoms): 10 s on 4 vCPUs (AMD EPYC).", "The learned potential PET-OMat, screening and relaxations of candidate slabs, 5 runs: from 2.3 min (at most 128 atoms, 1 face) to 10 min (at most 200 atoms, 5 faces) on 16 vCPUs (AMD EPYC), summing to 31 min.", "r²SCAN relaxation in a fixed cell, 4 runs (6 k-points, cell with vacuum): from 47 s (68 atoms, 8 steps) to 4.7 min (170 atoms, 13 steps) on 16 vCPUs (AMD EPYC), summing to 8.1 min.", "r²SCAN single point, 19 runs: from 12 s (68 atoms, 2 k-points, cell with vacuum) to 9.8 min (136 atoms, 54 k-points, cell with vacuum) on 16 vCPUs (AMD EPYC), summing to 38 min.", "r²SCAN single point, 3 runs (34 atoms): from 26 s (40 k-points) to 32 s (48 k-points) on 4 vCPUs (AMD EPYC), summing to 85 s.", "r²SCAN single point with band energies, 2 runs (8 k-points, cell with vacuum): 2.2 min (102 atoms, bands at 17 k-points) and 3.5 min (170 atoms, bands at 14 k-points) on 16 vCPUs (AMD EPYC).", "r²SCAN single point with band energies, 2 runs (34 atoms, bands at 1 k-point): 9 s (16 k-points) and 12 s (25 k-points) on 4 vCPUs (AMD EPYC).", "HSE06 single point (34 atoms, 16 k-points): 19 s on 16 vCPUs (AMD EPYC).", "HSE06 single point, 2 runs (2 k-points, cell with vacuum): 46 s (68 atoms) and 80 s (102 atoms) on 16 vCPUs (AMD EPYC).", "Together these used 23 vCPU-hours.", "These runs were for 6 cuts of its faces together."]}}